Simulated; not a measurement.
{"material": "amorphous Sc₀.₆Ga₀.₄O₁.₅ on monolayer WSe₂", "family": "amorphous insulators on monolayer channels", "design": {"channel": "WSe2", "host": "Sc", "guest": "Ga", "share": 0.4, "nitrogen": 0}, "what": "one periodic stack of amorphous Sc₀.₆Ga₀.₄O₁.₅ and monolayer WSe₂, with two interfaces", "formula": "Ga21Sc31W12H8O82Se24", "method": "A stack is periodic, with one perfect trigonal prismatic sheet of 12 formula units between the two faces of a film of the insulator. The film was melted and quenched alone by the learned potential PET-MAD, with every mass set to 25 u, and four hydrogens on each face, which extra anions balance (two H₂O in an oxide). Restraints kept it within 21 Å, the anions apart, and each hydrogen on an anion near its face. That potential, with D3's dispersion, laid the sheet on the film and set the stack's height. Then r²SCAN+rVV10 relaxed its atoms for up to about eight steps at Γ, and r²SCAN at one other k-point lined up the sheet and the film's middle by the potentials at their atoms. The insulator's edges are medians over 6 cells of the glass alone, which PET-MAD quenched and r²SCAN relaxed. They are from PBE0 with 1/ε∞ of exact exchange, in one snapshot of PET-MAD's zero-point and 300 K vibrations. The sheet is cut from the 2H crystal, as r²SCAN+rVV10 relaxes that. Its edges are the free sheet's in HSE06, each moved as spin–orbit coupling moves r²SCAN's. The code is our DFT code, but for the crystal, the spin–orbit shifts and the glass's ε∞, which are VASP's.", "check_against_measurements": {"summary": "This method failed its check, against 20 barriers for holes by photoemission on MoS₂ and WS₂ of one or more layers. A change of insulator was 1.31 eV off (root mean square), where 0.5 was allowed and predicting no change gives 1.28. The values were 1.0 eV off, and the worst, one each of TiO₂ and ZnO, 2.5 eV. Three changes of channel on silica were 0.95 eV off, against 0.57. Six conduction edges by internal photoemission were from 0.4 eV too low to 1.4 eV too high. These figures are from before hydrogen was tethered to the anions in the melt. The channel's gap, which the barrier for electrons subtracts, is unchecked, as are the density, the permittivity and the bonds.", "properties": {}}, "caveats": ["The barriers rest on the dipoles of the film's faces, which the potential and the assumed amount of hydrogen set, and the standard errors leave that out. The potential feels no long-range field, and nothing keeps a film unpolarised. So a stack's barriers are for the film's middle, between faces whose own can differ by 2 eV. An insulator that is grown on a sheet may meet it quite differently, and its screening of the sheet's gap isn't included.", "A stack has a gap if r²SCAN gives it over 0.3 eV at its one k-point. The others are averaged in, and the mean is unsound if they are the majority.", "By our own rule, a cell is partly crystallised if its cations' strongest Bragg peak is over half a perfect crystal's. Glassy ones have 0.15 to 0.4 of it, and some lie between.", "The hybrid's gaps of these glasses can miss those of real films by about 2 eV either way. Silica's is 9.9 eV against a measured 8.9 (Afanas'ev and Stesmans, 2000).", "The quick quench leaves defects in some films, such as molecules of water, or silicon with under four anions."], "this_stack": {"electron_barrier_ev": 1.051, "hole_barrier_ev": 2.608, "r2scan_gap_at_one_k_point_ev": 2.317}, "mean_of_all_stacks": {"electron_barrier_ev": 1.123, "hole_barrier_ev": 2.538, "percent_with_a_gap": 100.0}, "partly_crystallised": false, "strongest_bragg_peak_of_the_cations": 0.24, "closest_pair_across_without_hydrogen": {"atoms": "Se–O", "angstrom": 3.24}, "hydrogens_on_no_anion": 0, "oxygens_with_two_or_more_hydrogens": 1, "quench_ps": 15.0, "structure_from_learned_potential": {"lattice_angstrom": [[11.424, 0.0, 0.0], [-5.712, 9.894, 0.0], [0.0, 0.0, 27.445]], "sites_fractional": [["W", 0.158, 0.6478, 0.0596], ["Se", 0.8237, 0.3128, 0.9997], ["Se", 0.8232, 0.3137, 0.1197], ["W", 0.324, 0.9808, 0.0592], ["Se", 0.9912, 0.6466, 0.9986], ["Se", 0.99, 0.6477, 0.1194], ["W", 0.1578, 0.1476, 0.0594], ["Se", 0.8238, 0.8138, 0.9978], ["Se", 0.8229, 0.8123, 0.1182], ["W", 0.3252, 0.4803, 0.06], ["Se", 0.9912, 0.1478, 0.9987], ["Se", 0.9895, 0.1456, 0.1197], ["W", 0.4902, 0.8139, 0.0591], ["Se", 0.1592, 0.4804, 0.0001], ["Se", 0.1574, 0.4809, 0.1203], ["W", 0.4898, 0.3133, 0.0594], ["Se", 0.1579, 0.9815, 0.9985], ["Se", 0.1561, 0.9796, 0.1196], ["W", 0.6563, 0.6464, 0.0583], ["Se", 0.324, 0.3141, 0.9988], ["Se", 0.324, 0.3134, 0.1207], ["W", 0.8233, 0.9799, 0.0586], ["Se", 0.4892, 0.6467, 0.9984], ["Se", 0.492, 0.6483, 0.1198], ["W", 0.6556, 0.1458, 0.0592], ["Se", 0.3234, 0.8138, 0.9986], ["Se", 0.3241, 0.8145, 0.12], ["W", 0.8234, 0.4805, 0.0591], ["Se", 0.4901, 0.1471, 0.9985], ["Se", 0.4901, 0.1469, 0.12], ["W", 0.9906, 0.8141, 0.0585], ["Se", 0.6568, 0.4792, 0.9983], ["Se", 0.6571, 0.4811, 0.1195], ["W", 0.9911, 0.3134, 0.0598], ["Se", 0.6565, 0.9801, 0.9983], ["Se", 0.6574, 0.9798, 0.1196], ["O", 0.5864, 0.3248, 0.4411], ["O", 0.1672, 0.5474, 0.5203], ["O", 0.1247, 0.9974, 0.7229], ["O", 0.6878, 0.5596, 0.4977], ["Ga", 0.1348, 0.9102, 0.6708], ["O", 0.2072, 0.7563, 0.5847], ["O", 0.5156, 0.3579, 0.6613], ["Sc", 0.0674, 0.163, 0.7129], ["O", 0.3829, 0.9666, 0.5234], ["O", 0.3236, 0.6846, 0.6972], ["Ga", 0.4542, 0.6635, 0.4214], ["O", 0.3471, 0.5796, 0.3671], ["O", 0.893, 0.3869, 0.5536], ["Ga", 0.9868, 0.783, 0.3495], ["O", 0.2545, 0.2492, 0.7495], ["Sc", 0.3587, 0.8462, 0.6481], ["O", 0.8545, 0.893, 0.2196], ["O", 0.6788, 0.2528, 0.6447], ["O", 0.249, 0.321, 0.3003], ["O", 0.5968, 0.9094, 0.7713], ["Ga", 0.8826, 0.0241, 0.6042], ["O", 0.5192, 0.996, 0.6088], ["O", 0.9488, 0.2484, 0.4745], ["Sc", 0.7666, 0.1418, 0.4361], ["O", 0.0001, 0.1015, 0.5548], ["Sc", 0.5655, 0.9509, 0.5424], ["Sc", 0.199, 0.6417, 0.3758], ["O", 0.8832, 0.4896, 0.4729], ["O", 0.8031, 0.5873, 0.4001], ["Sc", 0.5763, 0.7568, 0.7326], ["Ga", 0.253, 0.0951, 0.7726], ["Sc", 0.7642, 0.4663, 0.5404], ["Sc", 0.6516, 0.312, 0.7885], ["Ga", 0.4383, 0.9293, 0.3986], ["O", 0.8425, 0.0157, 0.4211], ["Ga", 0.1901, 0.6945, 0.7349], ["O", 0.0538, 0.5339, 0.7568], ["O", 0.9333, 0.2946, 0.8129], ["Ga", 0.2514, 0.9309, 0.5696], ["O", 0.8729, 0.8236, 0.4999], ["Ga", 0.9515, 0.8253, 0.5627], ["Ga", 0.1256, 0.8147, 0.8209], ["O", 0.9902, 0.8059, 0.6302], ["O", 0.7534, 0.6117, 0.6901], ["O", 0.6173, 0.9985, 0.3875], ["Sc", 0.6669, 0.0525, 0.6708], ["O", 0.658, 0.8586, 0.6723], ["O", 0.0782, 0.476, 0.3245], ["O", 0.1023, 0.6783, 0.8587], ["Sc", 0.3335, 0.5481, 0.5498], ["O", 0.9948, 0.8672, 0.4097], ["Sc", 0.0271, 0.0536, 0.3727], ["O", 0.6424, 0.1037, 0.4895], ["O", 0.8172, 0.7124, 0.3119], ["Sc", 0.6635, 0.7161, 0.5259], ["Sc", 0.5017, 0.1575, 0.4908], ["Ga", 0.8822, 0.8843, 0.283], ["O", 0.1468, 0.7544, 0.6791], ["Ga", 0.9963, 0.3612, 0.3762], ["Ga", 0.9448, 0.3771, 0.7159], ["Ga", 0.9973, 0.4245, 0.4955], ["Ga", 0.7146, 0.9141, 0.3739], ["O", 0.7956, 0.5153, 0.6101], ["O", 0.3326, 0.2273, 0.5925], ["O", 0.7784, 0.4088, 0.7282], ["O", 0.346, 0.1934, 0.4841], ["O", 0.2964, 0.998, 0.6333], ["O", 0.8228, 0.1834, 0.717], ["Ga", 0.7644, 0.42, 0.4213], ["O", 0.7958, 0.8274, 0.5915], ["Ga", 0.8436, 0.3007, 0.6114], ["O", 0.4006, 0.0527, 0.4234], ["O", 0.0096, 0.4491, 0.9023], ["Sc", 0.8102, 0.8021, 0.6688], ["O", 0.4833, 0.6069, 0.4792], ["Sc", 0.4758, 0.4228, 0.4903], ["O", 0.7627, 0.7825, 0.7507], ["O", 0.3407, 0.8373, 0.3439], ["Ga", 0.7142, 0.4371, 0.6681], ["Sc", 0.931, 0.701, 0.4638], ["Sc", 0.1511, 0.3087, 0.4479], ["O", 0.5092, 0.4167, 0.348], ["O", 0.0663, 0.6854, 0.3527], ["O", 0.3701, 0.7665, 0.4352], ["O", 0.9606, 0.7481, 0.7878], ["O", 0.6199, 0.7326, 0.3874], ["O", 0.265, 0.3669, 0.5138], ["Sc", 0.7873, 0.0926, 0.7895], ["O", 0.8136, 0.955, 0.8403], ["O", 0.9502, 0.6678, 0.5436], ["O", 0.7998, 0.4696, 0.8221], ["O", 0.128, 0.9631, 0.5419], ["O", 0.8373, 0.9803, 0.3256], ["Sc", 0.9007, 0.0132, 0.4911], ["Sc", 0.0062, 0.6262, 0.6137], ["O", 0.6424, 0.1398, 0.8066], ["O", 0.4363, 0.1591, 0.7681], ["O", 0.224, 0.1025, 0.3842], ["Sc", 0.9793, 0.499, 0.8283], ["O", 0.5897, 0.4531, 0.7779], ["Sc", 0.1905, 0.9936, 0.4466], ["O", 0.7026, 0.9094, 0.5153], ["O", 0.8162, 0.3062, 0.3907], ["Ga", 0.2764, 0.5036, 0.6868], ["O", 0.953, 0.0152, 0.6628], ["O", 0.9629, 0.0871, 0.7702], ["Sc", 0.492, 0.1809, 0.6143], ["O", 0.0647, 0.2477, 0.3794], ["O", 0.3106, 0.4753, 0.6227], ["O", 0.7929, 0.1179, 0.6089], ["O", 0.1394, 0.7924, 0.4648], ["Sc", 0.9307, 0.912, 0.7941], ["O", 0.2683, 0.839, 0.778], ["O", 0.1056, 0.4782, 0.4267], ["O", 0.5095, 0.5253, 0.5622], ["O", 0.0947, 0.1105, 0.4638], ["O", 0.1105, 0.36, 0.704], ["Sc", 0.473, 0.9916, 0.7714], ["O", 0.4276, 0.7512, 0.5449], ["O", 0.1458, 0.9878, 0.8234], ["Sc", 0.1989, 0.1738, 0.5371], ["O", 0.9654, 0.4441, 0.6511], ["Ga", 0.3432, 0.4222, 0.3513], ["O", 0.3456, 0.3734, 0.4195], ["O", 0.5772, 0.2815, 0.5508], ["Sc", 0.4101, 0.2422, 0.3978], ["Sc", 0.4449, 0.3773, 0.732], ["O", 0.4763, 0.979, 0.6998], ["Sc", 0.6716, 0.5991, 0.358], ["Sc", 0.7852, 0.5983, 0.7625], ["O", 0.0473, 0.9432, 0.3133], ["Sc", 0.2605, 0.7454, 0.5049], ["Ga", 0.4263, 0.4045, 0.6126], ["O", 0.4354, 0.5421, 0.7193], ["H", 0.025, 0.5149, 0.313], ["H", 0.3062, 0.2962, 0.2827], ["H", 0.2893, 0.8737, 0.329], ["H", 0.8894, 0.9854, 0.2099], ["H", 0.9402, 0.3888, 0.9248], ["H", 0.0147, 0.2886, 0.8112], ["H", 0.0488, 0.541, 0.9147], ["H", 0.7342, 0.8893, 0.8572]]}, "structure_after_r2scan": {"lattice_angstrom": [[11.424, 0.0, 0.0], [-5.712, 9.894, 0.0], [0.0, 0.0, 27.445]], "sites_fractional": [["W", 0.2176, 0.6134, 0.0582], ["Se", 0.8843, 0.28, 0.9974], ["Se", 0.8835, 0.2797, 0.1186], ["W", 0.3836, 0.9467, 0.0578], ["Se", 0.0509, 0.6143, 0.9977], ["Se", 0.0504, 0.6139, 0.1188], ["W", 0.2172, 0.1136, 0.058], ["Se", 0.884, 0.7805, 0.9967], ["Se", 0.8841, 0.7802, 0.1188], ["W", 0.3844, 0.447, 0.0582], ["Se", 0.0507, 0.1135, 0.9971], ["Se", 0.0503, 0.1129, 0.119], ["W", 0.5502, 0.7799, 0.0579], ["Se", 0.2182, 0.4469, 0.9975], ["Se", 0.2176, 0.4467, 0.1191], ["W", 0.5507, 0.2803, 0.0578], ["Se", 0.2173, 0.9473, 0.9969], ["Se", 0.2171, 0.9468, 0.1188], ["W", 0.7179, 0.6139, 0.0578], ["Se", 0.3839, 0.2803, 0.9971], ["Se", 0.3842, 0.2801, 0.1188], ["W", 0.884, 0.9465, 0.0579], ["Se", 0.5506, 0.6134, 0.9971], ["Se", 0.5515, 0.614, 0.1189], ["W", 0.7166, 0.1132, 0.0576], ["Se", 0.3835, 0.7798, 0.997], ["Se", 0.384, 0.7804, 0.1188], ["W", 0.8837, 0.4469, 0.058], ["Se", 0.55, 0.1134, 0.9968], ["Se", 0.5505, 0.1134, 0.1186], ["W", 0.0504, 0.7809, 0.0578], ["Se", 0.7175, 0.4469, 0.9969], ["Se", 0.7173, 0.4471, 0.1187], ["W", 0.0511, 0.28, 0.0582], ["Se", 0.7171, 0.9463, 0.997], ["Se", 0.717, 0.9471, 0.1183], ["O", 0.57, 0.3317, 0.4408], ["O", 0.1505, 0.5548, 0.5205], ["O", 0.1094, 0.0082, 0.7228], ["O", 0.6711, 0.5673, 0.498], ["Ga", 0.1195, 0.9211, 0.6708], ["O", 0.1897, 0.7654, 0.5847], ["O", 0.5006, 0.3676, 0.662], ["Sc", 0.0518, 0.1734, 0.7134], ["O", 0.3665, 0.9767, 0.5242], ["O", 0.3072, 0.6938, 0.6974], ["Ga", 0.4378, 0.6726, 0.4226], ["O", 0.3307, 0.5899, 0.3684], ["O", 0.8787, 0.3969, 0.5548], ["Ga", 0.9693, 0.7901, 0.3495], ["O", 0.2398, 0.2599, 0.7489], ["Sc", 0.3427, 0.8559, 0.6485], ["O", 0.8226, 0.8867, 0.2197], ["O", 0.6634, 0.2624, 0.6447], ["O", 0.2319, 0.3379, 0.3004], ["O", 0.5836, 0.9225, 0.7696], ["Ga", 0.8676, 0.0333, 0.6047], ["O", 0.5043, 0.004, 0.6091], ["O", 0.931, 0.2549, 0.4755], ["Sc", 0.7507, 0.1502, 0.4356], ["O", 0.9851, 0.111, 0.5555], ["Sc", 0.5481, 0.9588, 0.5423], ["Sc", 0.1823, 0.651, 0.3775], ["O", 0.8649, 0.4953, 0.4734], ["O", 0.7855, 0.5947, 0.4009], ["Sc", 0.5628, 0.7655, 0.7336], ["Ga", 0.2384, 0.1063, 0.7723], ["Sc", 0.7483, 0.4743, 0.5408], ["Sc", 0.6386, 0.3233, 0.7903], ["Ga", 0.4219, 0.9376, 0.3995], ["O", 0.8267, 0.0235, 0.421], ["Ga", 0.1742, 0.7045, 0.7353], ["O", 0.0363, 0.5453, 0.7578], ["O", 0.916, 0.3042, 0.8124], ["Ga", 0.2339, 0.9398, 0.57], ["O", 0.8568, 0.8325, 0.5], ["Ga", 0.9354, 0.8342, 0.5626], ["Ga", 0.1114, 0.8259, 0.8213], ["O", 0.9753, 0.8158, 0.6301], ["O", 0.7398, 0.6207, 0.691], ["O", 0.6004, 0.0056, 0.3878], ["Sc", 0.6508, 0.0595, 0.6717], ["O", 0.6422, 0.8658, 0.6727], ["O", 0.0643, 0.4863, 0.3246], ["O", 0.0886, 0.6903, 0.8594], ["Sc", 0.3171, 0.5562, 0.5506], ["O", 0.9775, 0.8753, 0.4097], ["Sc", 0.0088, 0.061, 0.3724], ["O", 0.6241, 0.1096, 0.4884], ["O", 0.7999, 0.7181, 0.3129], ["Sc", 0.6474, 0.7237, 0.5264], ["Sc", 0.485, 0.1654, 0.4908], ["Ga", 0.8625, 0.8879, 0.2826], ["O", 0.1327, 0.7664, 0.6796], ["Ga", 0.9805, 0.3704, 0.3756], ["Ga", 0.9289, 0.3869, 0.7171], ["Ga", 0.9798, 0.4315, 0.4962], ["Ga", 0.6975, 0.9206, 0.3744], ["O", 0.7791, 0.5247, 0.6105], ["O", 0.3208, 0.2382, 0.5915], ["O", 0.7613, 0.4162, 0.729], ["O", 0.3303, 0.2036, 0.4831], ["O", 0.2809, 0.008, 0.6332], ["O", 0.8074, 0.193, 0.7172], ["Ga", 0.7478, 0.4274, 0.4213], ["O", 0.7809, 0.8377, 0.5919], ["Ga", 0.8292, 0.3097, 0.6125], ["O", 0.3812, 0.059, 0.4238], ["O", 0.0516, 0.4596, 0.8946], ["Sc", 0.7952, 0.8115, 0.6696], ["O", 0.4662, 0.6153, 0.4803], ["Sc", 0.4594, 0.4313, 0.4908], ["O", 0.7498, 0.7934, 0.7509], ["O", 0.3247, 0.8445, 0.3448], ["Ga", 0.6994, 0.446, 0.6686], ["Sc", 0.9127, 0.7082, 0.464], ["Sc", 0.1339, 0.3173, 0.4484], ["O", 0.4907, 0.4241, 0.349], ["O", 0.048, 0.6917, 0.3543], ["O", 0.3531, 0.7753, 0.4364], ["O", 0.9462, 0.7596, 0.7887], ["O", 0.6035, 0.7394, 0.3888], ["O", 0.2495, 0.3754, 0.514], ["Sc", 0.7705, 0.1005, 0.7898], ["O", 0.7979, 0.9657, 0.8409], ["O", 0.9329, 0.6758, 0.5439], ["O", 0.7893, 0.4802, 0.8231], ["O", 0.1119, 0.9715, 0.541], ["O", 0.8181, 0.9844, 0.3255], ["Sc", 0.8836, 0.0226, 0.4916], ["Sc", 0.9893, 0.6353, 0.6139], ["O", 0.6266, 0.1491, 0.8069], ["O", 0.4219, 0.1711, 0.7684], ["O", 0.2054, 0.1115, 0.3843], ["Sc", 0.9697, 0.5102, 0.8299], ["O", 0.5765, 0.4638, 0.7793], ["Sc", 0.1715, 0.9998, 0.4467], ["O", 0.6854, 0.9167, 0.5158], ["O", 0.8006, 0.3149, 0.3906], ["Ga", 0.2618, 0.513, 0.6882], ["O", 0.9367, 0.0244, 0.6635], ["O", 0.9474, 0.0969, 0.7707], ["Sc", 0.4775, 0.1897, 0.6142], ["O", 0.0462, 0.2551, 0.3799], ["O", 0.2953, 0.4825, 0.6241], ["O", 0.778, 0.127, 0.6099], ["O", 0.1216, 0.7993, 0.465], ["Sc", 0.9163, 0.9229, 0.7952], ["O", 0.2538, 0.8489, 0.7782], ["O", 0.0879, 0.4849, 0.4269], ["O", 0.4941, 0.535, 0.563], ["O", 0.0777, 0.119, 0.4645], ["O", 0.0948, 0.3705, 0.7053], ["Sc", 0.4578, 0.0032, 0.7715], ["O", 0.409, 0.7592, 0.5455], ["O", 0.1321, 0.9994, 0.823], ["Sc", 0.1831, 0.1825, 0.5371], ["O", 0.9492, 0.4544, 0.6522], ["Ga", 0.3268, 0.4328, 0.3523], ["O", 0.3273, 0.3825, 0.4199], ["O", 0.5625, 0.2901, 0.5505], ["Sc", 0.3917, 0.25, 0.3986], ["Sc", 0.432, 0.3875, 0.7331], ["O", 0.4603, 0.9899, 0.6997], ["Sc", 0.6538, 0.606, 0.3587], ["Sc", 0.7718, 0.6076, 0.7634], ["O", 0.0286, 0.9492, 0.3127], ["Sc", 0.2422, 0.753, 0.506], ["Ga", 0.4123, 0.4141, 0.6133], ["O", 0.421, 0.5522, 0.7209], ["H", 0.0135, 0.5275, 0.3128], ["H", 0.2851, 0.3083, 0.2827], ["H", 0.2767, 0.8815, 0.3278], ["H", 0.7993, 0.9555, 0.2136], ["H", 0.0012, 0.3841, 0.9164], ["H", 0.9972, 0.2977, 0.811], ["H", 0.0881, 0.5421, 0.9136], ["H", 0.7232, 0.9041, 0.8608]]}, "definitions": "The barrier for holes is the channel's valence edge less the insulator's, and that for electrons is the insulator's conduction edge less the channel's. By our own rule, the glass's valence edge passes over one filled level for every 20 anions, which in oxides usually puts it 0.2 to 0.7 eV under the highest, and with nitrogen can put it further. Its conduction edge passes over up to as many empty levels that are spread over fewer than ten atoms.", "run_times": ["r²SCAN and HSE06 on the channel in our DFT code, 2 runs (3 to 12 atoms): 24 to 45 s each on 16 vCPUs (AMD EPYC, Intel Xeon).", "melt, quench and vibrations of the glass with PET-MAD, 6 runs (115 atoms): 1,354 to 2,599 s each on 4 vCPUs (AMD EPYC, Intel Xeon).", "r²SCAN relaxation of the glass in our DFT code, 6 runs (115 atoms): 100 to 635 s each on 16 vCPUs (AMD EPYC, Intel Xeon).", "levels of the glass in our DFT code, once with HSE06 and twice with dielectric-dependent PBE0, 6 runs (115 atoms): 388 to 642 s each on 16 vCPUs (AMD EPYC).", "melt and quench of the film with PET-MAD, 16 runs (142 atoms): 1,538 to 1,865 s each on 4 vCPUs (AMD EPYC, Intel Xeon).", "relaxation of the sheet on the film with PET-MAD and D3, 16 runs (178 atoms): 248 to 851 s each on 4 vCPUs (AMD EPYC, Intel Xeon).", "r²SCAN+rVV10 relaxation of the stack in our DFT code, 16 runs (178 atoms): 82 to 169 s each on 16 vCPUs (AMD EPYC, Intel Xeon)."]}